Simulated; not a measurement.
{"formula": "SrAgSF", "space_group": "P4/nmm", "property": "band gap under pressure", "method": {"name": "r²SCAN, from cells of slightly less and more volume with the shape and atoms relaxed, at 0 K", "program": "dft", "known_error": "In our tests of r²SCAN on nine mostly stiff crystals without moments, the gap's dE/d ln V was on average 1.0 eV from the measured one and its dE/dP 7 meV per GPa, though a soft crystal's error per GPa can be many times that."}, "notes": ["The remaining notes are on the crystal's structure and ground state.", "r²SCAN puts Cu's and Ag's filled d levels too high, so such a compound's gap is typically 0.6 to 1.1 eV too narrow, and can close."], "values": {"gap_slope_with_pressure_meV_per_GPa": 37.8, "gap_slope_with_log_volume_eV": -2.42, "least_direct_gap_slope_with_log_volume_eV": -2.42, "hydrostatic_bulk_modulus_GPa": 64.1}, "structure": {"origin_choice": 2, "cell": {"a": 4.065, "c": 9.12}, "sites": [["Ag", "2a", 0.75, 0.25, 0], ["Sr", "2c", 0.25, 0.25, 0.345], ["S", "2c", 0.25, 0.25, 0.8066], ["F", "2b", 0.75, 0.25, 0.5]], "relaxed_in": "r²SCAN", "starting_structure": "a calculated one from the Materials Project"}, "ground_state": {"method": "r²SCAN", "program": "dft", "energy_above_hull_meV_per_atom": 0, "band_gap_eV": 1.7, "magnetic_order": "none"}, "notes_on_the_results": {"notes": ["With 2% less and more volume (steps of 0.02 in ln V), and the shape and atoms relaxed, the pressure changes by +1.34 and −1.22 GPa, which is a bulk modulus of 64.1 GPa. Each 1% of volume changes a by 0.26% and c by 0.48%.", "The r²SCAN gap changes by +48 meV when squeezed and by −48 meV when stretched, so dE/d ln V is −2.42 eV and dE/dP is 37.8 meV per GPa.", "The gap stays direct, so the least direct gap has nearly the same slope."]}, "run_times": {"this_property": ["r²SCAN relaxation in a fixed cell, 7 runs (8 atoms, 256 k-points): from 14 s (1 step) to 23 s (4 steps) on 4 vCPUs (AMD EPYC), summing to 2.1 min.", "r²SCAN single point with band energies, 3 runs (8 atoms, 64 k-points, bands at 24 k-points): 6 to 7 s each on 4 vCPUs (AMD EPYC), summing to 19 s.", "Together these used 9.7 vCPU-minutes."]}}